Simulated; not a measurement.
{"formula": "Ni9IrZn2", "space_group": "P4/mmm", "property": "optical response and colour of a metal", "method": {"name": "r²SCAN", "program": "dft", "known_error": "In our tests on 21 metals, its reflectance near 633 nm missed the measured one by 4 percentage points in the median, but by 19 to 28 in copper, TiN and AuAl₂, and in an earlier test by 38 in VN."}, "notes": ["The spectrum is that of independent particles, without local fields or spin–orbit coupling. The free electrons' damping isn't calculated, but taken as 0.1 eV. The transitions between bands are smeared by 0.1 eV, and their lifetimes, which would smooth peaks and dips, are left out.", "A reflectance is a flat surface's at normal incidence, and the colour is that of its mirror reflection in daylight. They and ε are means over polarisations. The film is free-standing and has that mean ε, and the sunlight is AM1.5G. The sphere is far smaller than the wavelength, and a value for a range is a mean over photon energy.", "These are the figures of the magnetic order that is given, and can change much with that order. The plasma energy and colour can be far off if the moments are false.", "The lowest plasmon is taken as the first energy at which ε₁ rises through zero with an ε₂ under 2, or under 5 if that zero is sharp.", "The remaining notes are on the crystal's structure and ground state.", "The magnetic orders were compared without spin–orbit coupling, which is strong on Ir, and can change which is lowest.", "r²SCAN can give a metal moments that are too large, or that the real one lacks, and can choose the wrong order."], "caution": "The crystal's structure or ground state is in some doubt; see the notes after the results.", "structure": {"cell": {"a": 3.567, "c": 10.571}, "sites": [["Ni", "1a", 0, 0, 0], ["Ni", "2e", 0, 0.5, 0.5], ["Ni", "2g", 0, 0, 0.3347], ["Ni", "4i", 0, 0.5, 0.1691], ["Ir", "1c", 0.5, 0.5, 0], ["Zn", "2h", 0.5, 0.5, 0.3371]], "relaxed_in": "r²SCAN", "starting_structure": "a calculated one from the Alexandria database"}, "values": {"unscreened_plasma_energy_of_free_electrons_eV": 4.65, "least_unscreened_plasma_energy_over_polarisations_eV": 4.04, "polarisation_of_plasmon_and_onset": "across c", "lowest_plasmon_eV": null, "interband_onset_eV": null, "reflectance_percent": {"450 nm": 63, "550 nm": 68, "633 nm": 69, "650 nm": 70}, "permittivity_at_633_nm": {"ε1": -14, "ε2": 25}, "interband_ε2": {"0.5 eV": 71, "0.75 eV": 74, "1 eV": 71, "1.25 eV": 48, "1.5 eV": 35, "2 eV": 24, "3 eV": 12, "5 eV": 5.9}, "plasmonic_quality_−ε1/ε2_at_633_nm": 0.58, "colour_CIELAB": {"L*": 86, "a*": 0, "b*": 4, "C*": 4}, "sunlight_absorbed_by_an_opaque_piece_percent": 29, "daylight_through_a_10_nm_film_percent": 20, "width_of_hyperbolic_range_eV": 0.0, "absorption_of_a_small_sphere_in_water_um2_per_um3": {"400 to 700 nm": 14, "700 to 1350 nm": 3.0}, "mean_interband_ε2_from_800_to_2500_nm": 60}, "ground_state": {"method": "r²SCAN", "program": "dft", "energy_above_hull_meV_per_atom": 12, "magnetic_order": "ferromagnetic", "kind_of_order_is_decided_in_this_method": false}, "notes_on_the_results": {"notes": ["The free electrons' plasma energy is 4.65 eV (4.9 across c and 4.0 along c). The plasmon is given for light polarised across c, where the crystal conducts best. That polarisation's ε₁ first rises through zero at 10.68 eV, but with an ε₂ of 2.2 that is too damped to count as a plasmon. With such a loss a zero counts only if its width is under a fifth of its energy, and this one's width is more than that energy. That polarisation has no plasmon up to 24 eV.", "For light polarised across c, the ε₂ of the transitions between bands is already over 1 at 0.3 eV, the lowest energy that is looked at, so no onset is given.", "The absorption of a small sphere of it in water has no strong, clear peak between 0.5 and 5 eV, but rises to 85 μm² per μm³ by 5 eV. The sphere's plasmon needs ε₁ near −3.5 and a small ε₂.", "From 0.71 eV to 0.96 eV, ε₁ is negative for one polarisation and positive for another. But to count as hyperbolic it has to be larger in size than ε₂ in both, and no such range is 0.05 eV wide. Within that stretch it comes nearest at 0.80 eV, where ε is −22 + 84i across c and 8.9 + 70i along c.", "The remaining notes are on the crystal's structure and ground state.", "The magnetic order is undecided, since the lowest states are too close to rank with confidence."]}, "run_times": {"this_property": ["r²SCAN single point with independent-particle optics (12 atoms, 784 k-points, 196-point k-mesh for the optics, 201 bands, k·p interpolation between the k-points, spin-polarised): 83 s on 16 vCPUs (AMD EPYC)."]}}